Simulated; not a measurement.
{"formula": "Fe0.25Sc0.75F3", "space_group": "R-3c", "property": "random alloy", "of": {"alloy": "Fe1-xScxF3", "x": 0.75}, "method": {"name": "r²SCAN+U (U = 2.5 eV on Fe) on a special quasirandom cell of 64 atoms, at 0 K and without the entropy of mixing; the gap is HSE06's without spin–orbit coupling, from that cell's highest filled level to its lowest empty one", "program": "The DFT code, and icet 4.0 for the arrangement", "known_error": "In our tests on 44 magnetic insulators of 3d metals, HSE06 missed the measured gap, mostly an edge of absorption, by 0.7 eV on average, and was usually too wide."}, "notes": ["The gap is that of one small arrangement, whose outermost levels may lie on a few atoms, so it can differ in a larger cell.", "r²SCAN+U can choose the wrong magnetic order for an end member, or give one to a crystal that really has none.", "The cell holds only 4 Fe atoms, so it is a rough stand-in for a random alloy.", "The distances are means over each shared site's 6 nearest atoms.", "The formation energy is relative to Fe's fitted energy, hcp Sc (ferromagnetic in r²SCAN, unlike the real metal; the moments lower that metal by about 40 meV per Sc atom) and F₂'s fitted energy."], "values": {"band_gap_eV": 5.66, "mixing_energy_meV_per_atom": 5.4, "interaction_parameter_eV_per_shared_site": 0.115, "formation_energy_eV_per_atom": -3.858, "net_spin_moment_μB_per_atom": 0.0, "mean_sizes_of_spin_moments_in_atomic_spheres_μB": {"Fe": 4.11}, "density_g_per_cm3": 2.92, "volume_Å3_per_atom": 14.86, "volume_above_vegards_law_percent": -1.9, "mean_nearest_neighbour_distances_Å": {"Fe–F": 1.94, "Sc–F": 2.01}}, "structure": {"cell": {"a": 5.454, "c": 13.84}, "sites": [[{"Fe": 0.25, "Sc": 0.75}, "6b", 0, 0, 0], ["F", "18e", 0.4245, 0, 0.25]], "relaxed_in": "r²SCAN+U", "starting_structure": "one between the relaxed FeF3 and ScF3, both begun in the structure of FeF3, which is a measured one from the Crystallography Open Database"}, "ground_state": {"method": "r²SCAN+U", "program": "dft", "energy_above_hull_meV_per_atom": 5}, "notes_on_the_results": {"notes": ["The cell's spins were started in the antiferromagnetic order that was found for FeF3. No other start was tried, so a lower state may exist, and a real alloy's spins may be disordered. The mixing energy is taken from each end member's own lowest state, which for ScF3 has no moments.", "The structure is the supercell's average, in FeF3's symmetry, and the atoms lie up to 0.13 Å from its sites. A learned potential took the relaxation's first steps, and DFT finished it."]}, "run_times": {"this_property": ["r²SCAN+U single point, 13 runs: from 4 s (8 atoms, 108 k-points, light settings) to 14 s (8 atoms, 432 k-points, spin-polarised) on 4 vCPUs (AMD EPYC), summing to 93 s.", "r²SCAN+U relaxation, 2 runs (8 atoms, 108 k-points, spin-polarised): 13 s (8 steps) and 15 s (7 steps) on 4 vCPUs (AMD EPYC).", "r²SCAN+U single point with band energies (8 atoms, 432 k-points, bands at 92 k-points, spin-polarised): 8 s on 16 vCPUs (AMD EPYC).", "r²SCAN+U single point with band energies (8 atoms, 432 k-points, bands at 7 k-points, spin-polarised): 13 s on 4 vCPUs (AMD EPYC).", "The learned potential PET-MAD, first guess at the structure, which DFT may not use (8 atoms): 12 s on 4 vCPUs (AMD EPYC).", "r²SCAN single point, 3 runs (8 atoms): from 5 s (4×4×4 k-mesh, spin-polarised) to 6 s (7×7×7 k-mesh) on 4 vCPUs (AMD EPYC), summing to 16 s.", "r²SCAN relaxation, 3 runs (8 atoms): from 6 s (4×4×4 k-mesh, 2 steps) to 7 s (50 k-points, 5 steps) on 4 vCPUs (AMD EPYC), summing to 20 s.", "r²SCAN single point with band energies, 2 runs (8 atoms, 7×7×7 k-mesh): 6 s (bands at 3 k-points) and 8 s (bands at 60 k-points) on 4 vCPUs (AMD EPYC).", "The learned potential PET-OMat, relaxations of the shaken end members, with the choice of their supercell (64 atoms): 40 s on 4 vCPUs (AMD EPYC).", "icet and the learned potential PET-OMat, search for a special quasirandom structure, and its relaxation to start DFT from (64 atoms): 37 s on 4 vCPUs (AMD EPYC).", "r²SCAN+U relaxation (64 atoms, 12 k-points, spin-polarised, 7 steps): 1.8 min on 16 vCPUs (AMD EPYC).", "r²SCAN+U single point (64 atoms, 48 k-points, spin-polarised): 2.2 min on 16 vCPUs (AMD EPYC).", "r²SCAN+U single point with band energies, 2 runs (64 atoms, 48 k-points, bands at 36 k-points, spin-polarised): 3.2 to 3.6 min each on 16 vCPUs (AMD EPYC).", "HSE06 single point with band energies (64 atoms, 8 k-points, bands at 2 k-points, spin-polarised): 2.1 min on 32 vCPUs (AMD EPYC).", "Together these used 4.4 vCPU-hours.", "Its runs, timed or not, include those on its pure end members."]}}